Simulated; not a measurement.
{"formula": "Na3TiF6", "space_group": "P2_1/c", "property": "relaxed structure and formation energy", "method": {"name": "r²SCAN+U (U = 1.4 eV on Ti)", "program": "dft", "known_error": "On oxides and halides with a U in our tests, it missed measured formation enthalpies by 0.03 eV per atom and volumes by 1% on average. Its competing phases and elements may have used any of our builds. Put on one zero, their energies agreed within 0.13 meV per atom in nine of ten, but about one magnetic run in fifty ended in another state."}, "notes": ["A learned potential took the relaxation's first steps, and DFT finished it. No distortion of lower symmetry was looked for, except any that an order of spins or orbitals brings, so the crystal may be unstable against one.", "The hull is built from a list of measured and predicted phases of these elements, in the same method. Most of those were relaxed by a learned potential and then loosely by DFT, which in a few left the potential's cell as it was.", "The energies of the metals with a U, and of O₂, F₂ and Cl₂, each have a shift that is fitted to measured formation enthalpies.", "In our tests on fluorides of Cr and Co, the method favoured the metal's higher valence by about 0.2 eV per metal atom, which bears on the energy above the hull.", "A label such as Na1 counts that element's sites, in the structure's order.", "The formation energy is relative to bcc Na, Ti's fitted energy and F₂'s fitted energy.", "The relaxed crystal is itself among the listed phases, one from the Materials Project.", "In our tests on five chlorides and bromides, the gap in r²SCAN with a U was up to 1.5 eV too narrow. We have tested no fluoride, whose gap may be several eV too narrow.", "r²SCAN+U can choose the wrong magnetic order, or give one to a crystal that really has none.", "A U can give moments to a compound with one d electron that really has none, as it does the metal SrVO₃, and VO₂, whose ions really pair."], "caution": "Some of these results are doubtful; see the notes after them.", "values": {"formation_energy_eV_per_atom": -3.308, "energy_above_hull_meV_per_atom": 0, "band_gap_eV": 2.05, "gap_is_direct": false, "least_direct_gap_eV": 2.07, "density_g_per_cm3": 3.04, "volume_Å3_per_atom": 12.61, "magnetic_order": "ferromagnetic", "kind_of_order_is_decided_in_this_method": false, "net_moment_μB_per_formula_unit": 1.0, "dimensions_of_bonding": 3, "is_polar": false, "nearest_neighbours_Å": {"Ti–F": 1.95, "Na–F": 2.2}, "neighbours": {"Na1": "6 F (2 at 2.20 and 4 at 2.29 Å) [NaF₆ octahedron, angles 84 to 96°]", "Na2": "8 F at 2.27 to 3.02 Å [1 more F at 3.45 Å]", "Ti": "6 F (2 at 1.95, 2 at 1.98 and 2 at 2.01 Å) [TiF₆ octahedron, angles 87 to 93°]", "F1": "1 Ti at 1.98 Å and 4 Na (2 at 2.20 to 2.28 and 2 at 2.67 to 2.74 Å)", "F2": "1 Ti at 1.95 Å and 4 Na (3 at 2.29 to 2.55 and 1 at 3.02 Å)", "F3": "1 Ti at 2.01 Å and 3 Na (1 at 2.27 and 2 at 2.29 Å)"}, "shortest_distances_of_other_pairs_Å": {"Na–Na": 3.17, "Na–Ti": 3.25}, "lowest_mixture_of_other_formulas": [{"formula": "Na2TiF5", "space_group": "P2_1/c", "share_of_atoms": 0.8, "formation_energy_eV_per_atom": -3.373, "structure_is_from": "the Materials Project"}, {"formula": "NaF", "space_group": "Fm-3m", "share_of_atoms": 0.2, "formation_energy_eV_per_atom": -2.962, "structure_is_from": "the Materials Project"}], "energy_above_that_mixture_meV_per_atom": -18}, "structure": {"cell": {"a": 5.527, "b": 5.71, "c": 9.615, "beta": 123.78}, "sites": [["Na", "2a", 0, 0, 0], ["Na", "4e", 0.2265, 0.0605, 0.7417], ["Ti", "2d", 0.5, 0, 0.5], ["F", "4e", 0.1471, 0.1768, 0.443], ["F", "4e", 0.2563, 0.7202, 0.4246], ["F", "4e", 0.3923, 0.0635, 0.2668]], "relaxed_in": "r²SCAN+U (U = 1.4 eV on Ti)", "before_relaxation": {"source": "a calculated one from the Materials Project", "space_group": "P2_1/c", "cell": {"a": 5.501, "b": 5.686, "c": 9.586, "beta": 123.93}, "sites": [["Na", "2a", 0, 0, 0], ["Na", "4e", 0.2272, 0.0605, 0.7419], ["Ti", "2d", 0.5, 0, 0.5], ["F", "4e", 0.1478, 0.1756, 0.4451], ["F", "4e", 0.2512, 0.7191, 0.422], ["F", "4e", 0.3924, 0.065, 0.2664]]}}, "notes_on_the_results": {"notes": ["The lowest orders that were compared lie within 1 meV per magnetic atom of each other, so in this method the crystal would order only below about 10 K, if at all, unless other pairs of spins couple more strongly.", "Through its 6 F, Na1 shares faces with 2 Na, edges with 4 Na, and corners with 2 Na (Na–F–Na 113°) and 6 Ti. Through its 8 F, Na2 shares faces with 1 Na and 1 Ti, edges with 6 Na and 2 Ti, and corners with 7 Na and 1 Ti. Through its 6 F, Ti shares faces with 2 Na, edges with 4 Na, and corners with 8 Na.", "Learned potentials relaxed some other structures of this formula and put them higher, and DFT didn't calculate them. The nearest is in space group Fm-3m, and is estimated to lie about 125 meV per atom higher.", "The magnetic order is undecided, since the lowest states are too close to rank with confidence.", "Occupations of the d shells' natural orbitals, out of 1 for each spin, with U = 1.4 eV on Ti: Ti, majority 0.99, 0.20, 0.17, 0.10 × 2 and minority 0.18, 0.17, 0.09 × 2, 0.07.", "The electrons with a U may settle in several states, and this is the lowest that a search found in this cell.", "The band gap is indirect, from Γ to the zone-boundary point k = (0.5, 0, 0). Both edges of the gap belong to the majority spin. The least direct gap within one spin lies at Γ. Here k is in the reciprocal axes of the conventional cell."]}, "run_times": {"relaxation_and_ground_state": ["The learned potential PET-MAD, first guess at the structure, which DFT may not use (20 atoms): 17 s on 4 vCPUs (AMD EPYC).", "r²SCAN+U single point, 8 runs (20 atoms): from 9 s (24 k-points, spin-polarised, light settings) to 72 s (168 k-points, spin-polarised) on 4 vCPUs (Intel Xeon), summing to 5.4 min.", "r²SCAN+U single point, 9 runs (spin-polarised): from 4 s (20 atoms, 36 k-points) to 62 s (40 atoms, 84 k-points) on 16 vCPUs, summing to 3.2 min.", "r²SCAN+U single point (20 atoms, 168 k-points, spin-polarised): 4 s on one H100 GPU.", "r²SCAN+U search for the lowest filling of the orbitals, 2 runs (20 atoms, 12 k-points, spin-polarised, light settings): 28 s to 7.1 min each on 4 vCPUs (Intel Xeon Platinum 8488C).", "r²SCAN+U relaxation (20 atoms, 36 k-points, spin-polarised, 11 steps): 2.0 min on 4 vCPUs (Intel Xeon Platinum 8175M).", "r²SCAN+U single point with band energies (20 atoms, 168 k-points, bands at 92 k-points, spin-polarised): 52 s on 4 vCPUs (AMD EPYC 9R45).", "r²SCAN+U single point with band energies (20 atoms, 168 k-points, bands at 27 k-points, spin-polarised): 18 s on 16 vCPUs (AMD EPYC).", "Together these used 2.0 vCPU-hours and 4 s of an H100."]}}